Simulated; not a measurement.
{"formula": "Ba2RhTeO6", "space_group": "R-3m", "property": "Seebeck coefficient against doping and temperature", "of": {"carriers": "holes"}, "method": {"name": "Boltzmann equation at a constant relaxation time, on r²SCAN's bands with spin–orbit coupling", "program": "The DFT code and BoltzTraP2 26.3.1", "known_error": "In our tests on 18 doped crystals with gaps under 1 eV in r²SCAN, it missed 76 measured coefficients by 24 μV/K in the median, and nine in ten by under 100. Our checks add no k-points between the lines that a note describes, so a value can occasionally be off by several times what they show, above all where many bands cross near an edge, as in a supercell."}, "notes": ["Each mass is that of one parabolic band with as many holes and the same conductivity or Seebeck coefficient. Those are of the holes alone, and count the undoped crystal's own among them.", "While one sign of carrier conducts, the coefficient depends on how the relaxation time changes with energy, and not on its length. The second set of values has scattering in proportion to the density of states, which in doped crystals missed measurements by more, nearly always falling short, and sometimes had the wrong sign.", "The highest power factor is sought among the dopings of 10¹⁷ to 10²¹ per cm³ that give the coefficient the carriers' own sign, and leave the Fermi level within 0.5 eV of the gap.", "Doping only moves the Fermi level in the static crystal's bands, which is crude at 10²¹ per cm³. Phonon drag and polarons are left out, and whether the crystal can be so doped or so heated isn't calculated."], "caution": "Some of these results are doubtful; see the notes after them.", "structure": {"cell": {"a": 5.84, "c": 30.12}, "sites": [["Ba", "6c", 0, 0, 0.1207], ["Ba", "6c", 0, 0, 0.2915], ["Rh", "6c", 0, 0, 0.411], ["Te", "3a", 0, 0, 0], ["Te", "3b", 0, 0, 0.5], ["O", "18h", 0.152, 0.848, 0.4604], ["O", "18h", 0.1667, 0.8333, 0.0398]], "relaxed_in": "r²SCAN", "starting_structure": "a calculated one from the Alexandria database"}, "values": {"net_doping_per_cm3": [1e+18, 1e+19, 1e+20, 1e+21], "seebeck_coefficient_microvolt_per_K": {"300 K": [407, 218, 75, null], "600 K": [500, 306, 128, null], "900 K": [420, 349, 164, 19]}, "seebeck_coefficient_with_scattering_by_density_of_states_microvolt_per_K": {"300 K": [346, 160, 46, null], "600 K": [443, 249, 89, null], "900 K": [440, 301, 124, -19]}, "seebeck_coefficient_by_axis_microvolt_per_K": {"a": {"300 K": [409, 220, 77, null], "600 K": [503, 308, 130, null], "900 K": [442, 352, 166, 19]}, "c": {"300 K": [377, 184, 18, null], "600 K": [440, 247, 59, null], "900 K": [-1, 262, 95, 32]}}, "conductivity_over_relaxation_time_1e18_per_ohm_m_s": {"300 K": [0.069, 0.67, 5.5, null], "600 K": [0.059, 0.58, 5.1, null], "900 K": [0.1, 0.51, 4.6, 21]}, "conductivity_over_relaxation_time_by_axis_1e18_per_ohm_m_s": {"a": {"300 K": [0.096, 0.94, 8.0, null], "600 K": [0.084, 0.83, 7.4, null], "900 K": [0.15, 0.74, 6.7, 31]}, "c": {"300 K": [0.013, 0.12, 0.54, null], "600 K": [0.008, 0.075, 0.43, null], "900 K": [0.016, 0.052, 0.33, 0.6]}}, "undoped_seebeck_coefficient_microvolt_per_K": {"600 K": 535, "900 K": 379}, "undoped_seebeck_coefficient_with_scattering_by_density_of_states_microvolt_per_K": {"600 K": 698, "900 K": 467}, "undoped_seebeck_coefficient_by_axis_microvolt_per_K": {"a": {"600 K": 604, "900 K": 419}, "c": {"600 K": -202, "900 K": -184}}, "undoped_conductivity_over_relaxation_time_1e18_per_ohm_m_s": {"600 K": 0.0031, "900 K": 0.076}, "undoped_conductivity_over_relaxation_time_by_axis_1e18_per_ohm_m_s": {"a": {"600 K": 0.0042, "900 K": 0.11}, "c": {"600 K": 0.00079, "900 K": 0.015}}, "undoped_carriers_of_each_sign_per_cm3": {"600 K": 4.6e+16, "900 K": 1.3e+18}, "fermi_level_below_the_valence_band_top_eV": {"300 K": [-0.06, 0.01, 0.13, null], "600 K": [-0.17, -0.05, 0.11, null], "900 K": [-0.27, -0.13, 0.08, 0.49]}, "conductivity_mass_in_electron_masses": {"300 K": [0.41, 0.42, 0.51, null], "600 K": [0.48, 0.49, 0.56, null], "900 K": [0.55, 0.56, 0.62, 1.3]}, "seebeck_mass_in_electron_masses": {"300 K": [0.51, 0.52, 0.56, null], "600 K": [0.53, 0.53, 0.53, null], "900 K": [0.52, 0.52, 0.5, 0.21]}, "highest_power_factor_over_relaxation_time_1e10_W_per_m_K2_s": {"300 K": 3.8, "600 K": 8.6, "900 K": 12}, "doping_at_that_power_factor_per_cm3": {"300 K": 4e+19, "600 K": 6e+19, "900 K": 9e+19}, "seebeck_coefficient_at_that_power_factor_microvolt_per_K": {"300 K": 131, "600 K": 160, "900 K": 170}, "gap_of_these_bands_eV": 0.84}, "ground_state": {"method": "r²SCAN", "program": "dft", "energy_above_hull_meV_per_atom": 87, "magnetic_order": "none"}, "notes_on_the_results": {"notes": ["The undoped crystal's own electrons and holes change the coefficient by 10 μV/K or more up to 10¹⁸ per cm³ at 900 K, and the second set's often at heavier doping and lower temperature too. Those values hang on the gap, and on giving electrons and holes the same relaxation time. r²SCAN usually makes a gap too narrow. HSE06 gives these bands a gap of 1.47 eV.", "The bands have a gap of 0.84 eV, against a gap of 0.84 eV without spin–orbit coupling.", "Within 0.3 eV of their top, the valence bands have maxima at the zone-boundary point k = (0, 0, 1.5) (one valley). Here k is in the reciprocal axes of the conventional cell. Valleys with a barrier of under 15 meV between them count as one. Where two bands cross, the interpolation can make the crossing look like a valley.", "The sums count the calculated bands' states within 1.2 eV of the band edges, with BoltzTraP2's limit on the Fermi function's argument (fd._FD_XMAX) set to 60. For the second set, our script finds the mean squared velocity at each energy in bins of 0.005 meV, on up to eight randomly shifted k-meshes.", "BoltzTraP2 interpolated the bands from 278 k-points that symmetry leaves distinct, and misses further points near the edges by about 2 meV. The crystal's lattice planes lie up to 10.0 Å apart, so each k-point near a band edge was put on a line of 16 across the zone, at right angles to those planes. As a check, the sums were repeated with lines of half as many, and with a Fourier series that is smoother from one line to the next, each time with other random shifts. That changes the given tables of Seebeck coefficients and conductivities by 2% or less, with a coefficient's size taken as at least 86 μV/K and at most 500.", "The undoped values hang on the gap, and the coefficient above all on the assumption that electrons and holes have the same relaxation time. At 600 K they hold only for a perfect crystal, since a real one's defects can outnumber so few carriers. At 300 K so few carriers cross the gap that they aren't given.", "A null Seebeck coefficient at one doping is where the Fermi level would lie over 0.5 eV beyond the gap, which wasn't calculated.", "The values without an axis are for grains of all orientations side by side. It can conduct under 5% as well along c as it does at best, so the coefficient there is of little use, and a few carriers of the other sign can set it.", "The remaining notes are on the crystal's structure and ground state.", "In our tests on compounds of Rh, Ir, Pd, Pt or Au with oxygen or a halogen, so narrow a gap in r²SCAN was typically 45 to 65% narrower than HSE06's, which may itself be too wide."]}, "run_times": {"this_property": ["r²SCAN+SOC single point with band energies, 3 runs (20 atoms, 64 k-points): from 20 s (bands at 13 k-points) to 59 s (bands at 95 k-points) on 16 vCPUs (Intel Xeon), summing to 1.7 min.", "r²SCAN+SOC single point with band energies (20 atoms, 64 k-points, bands at 188 k-points): 94 s on 16 vCPUs (Intel Xeon).", "BoltzTraP2, band interpolation and Boltzmann transport, 3 runs (20 atoms, 9 bands): from 9 s (154 irreducible k-points) to 10 s (278 irreducible k-points) on 4 vCPUs (Intel Xeon), summing to 29 s.", "BoltzTraP2, band interpolation and search for valleys (20 atoms, 9 bands, 96 irreducible k-points): 2 s on 4 vCPUs (AMD EPYC).", "Together these used 54 vCPU-minutes."]}}